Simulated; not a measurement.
{"formula": "BaAg3", "space_group": "Pmmn", "property": "orbital make-up of the electronic states", "method": {"name": "r²SCAN, with Löwdin's projections of the states", "program": "our DFT code", "known_error": "In our tests on 61 crystals, our DFT code and VASP agreed within 0.05 eV on a centre and 1 point on a share nine times in ten, but another choice of orbitals often changes a share by 10 to 60% of itself, and typically moves a centre by 0.1 eV, or by 0.3 for an early metal's d and 0.7 for a metal's p."}, "notes": ["Our DFT code projects the states on free atoms' orbitals, made orthogonal by Löwdin's method, and our own script averages over energy, so counts and shares are approximate.", "A shell's centre is the mean energy of the middle 80% of its filled states, over all its element's atoms, and its marks are the means around their 10% and 90% points. Its count includes its share of the bonds, so a formally empty shell has one too.", "Energies are from the Fermi level, and states are counted down to −12 eV, or −17 for Ba 5p. A shell may have gaps between its marks, so its centre is a mean and needn't be a level. Weight in a distant band can pull a mark far out, and the centre too.", "Densities of states are of both spins, and are converged to about 5%, except beside narrow peaks and in dips. Those at the Fermi level are averaged over about 0.1 eV, so beside a steep edge they take in its tail.", "The empty d shell of Ba is projected on for the shares, and not for the counts.", "The d shell of Ba is wide enough to take in part of the neighbours' states, so its weight at the Fermi level can be too high.", "These states are calculated without spin–orbit coupling, which would split Ba 5p."], "caution": "Some of these results are doubtful; see the notes after them.", "values": {"filled_shells": {"Ba 5p": {"electrons_per_atom": 6.0, "centre_eV": -14.3, "lower_mark_eV": -14.4, "upper_mark_eV": -14.2}, "Ag 4d": {"electrons_per_atom": 9.9, "centre_eV": -4.87, "lower_mark_eV": -5.9, "upper_mark_eV": -3.9}}, "states_at_the_fermi_level_per_eV_per_atom": 0.38, "mean_states_per_eV_per_atom_in_ranges_from_the_fermi_level": {"−1.5 to 0 eV": 0.32, "−0.3 to 0 eV": 0.37, "0 to 0.3 eV": 0.49, "0 to 1.5 eV": 0.64}, "shares_at_the_fermi_level_percent": {"Ba 5d": 44, "Ag 4d": 7, "the rest": 50}, "states_at_the_fermi_level_per_eV_per_atom_of_its_element": {"Ba 5d": 0.67, "Ag 4d": 0.033}}, "structure": {"origin_choice": 2, "cell": {"a": 4.752, "b": 7.378, "c": 6.177}, "sites": [["Ba", "2a", 0.25, 0.25, 0.1397], ["Ag", "2b", 0.25, 0.75, 0.3367], ["Ag", "4e", 0.25, 0.0508, 0.6243]], "relaxed_in": "r²SCAN", "starting_structure": "a calculated one from the Alexandria database"}, "ground_state": {"method": "r²SCAN", "program": "our DFT code", "energy_above_hull_meV_per_atom": 46, "magnetic_order": "none"}, "notes_on_the_results": {"notes": ["Within 1.5 eV of the Fermi level the density of states, per eV and atom and averaged over about 0.1 eV, is highest (0.80) at +1.25 eV. Within 1.5 eV of the Fermi level it is lowest (0.23) at −1.10 eV.", "The rest of the states lies in shells that aren't named, such as most elements' outer s, or in no orbital, as between the atoms. At the Fermi level it is so large that the named shells are a poor description. Most metals' empty p shells aren't projected on, so their neighbours' counts and shares take in part of that weight.", "The remaining notes are on the crystal's structure and ground state.", "Another structure of this formula, one from Alexandria in space group R-3m, lies 18 meV per atom below the crystal."]}, "run_times": {"this_property": ["Our DFT code, r²SCAN single point with density of states, 2 runs (8 atoms, 240 k-points, 1,386-point k-mesh for the density of states): 14 to 35 s each on 16 vCPUs.", "Of these, the runs added for the analysis of the shells (methods run: r²SCAN) used 3.7 vCPU-minutes.", "Of these, the runs added for the analysis of the Fermi level (methods run: r²SCAN) used 9.3 vCPU-minutes.", "A calculation may also rest on runs that weren't added for it."]}}